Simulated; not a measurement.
{"formula": "Sr3B6O11F2", "space_group": "P2_1", "property": "point defect", "of": {"defect": "F on O's site", "site": ["O", "2a", 0.3075, 0.0237, 0.692]}, "method": {"name": "HSE06 supercell at one k-point, with the atoms held where r²SCAN left them after a search in PBEsol, and corrected for its size", "program": "VASP 6.6.1, with our DFT code for the band gap and the permittivities, and pydefect 0.10.1 for the correction"}, "notes": ["The remaining notes are on the crystal's structure and ground state.", "The gap in r²SCAN is typically 20 to 30% too narrow, by our tests."], "caution": "Some of these results are doubtful; see the notes after them.", "structure": {"cell": {"a": 6.386, "b": 8.251, "c": 9.391, "beta": 101.55}, "sites": [["Sr", "2a", 0.0192, 0, 0.2369], ["Sr", "2a", 0.4354, 0.6391, 0.4683], ["Sr", "2a", 0.4536, 0.1555, 0.9474], ["B", "2a", 0.0094, 0.3154, 0.4439], ["B", "2a", 0.0698, 0.6382, 0.1436], ["B", "2a", 0.1044, 0.8607, 0.9369], ["B", "2a", 0.1078, 0.0988, 0.6272], ["B", "2a", 0.27, 0.3782, 0.2101], ["B", "2a", 0.3289, 0.8543, 0.7334], ["O", "2a", 0.0135, 0.1935, 0.7277], ["O", "2a", 0.0518, 0.4772, 0.4487], ["O", "2a", 0.0779, 0.0367, 0.9571], ["O", "2a", 0.0881, 0.292, 0.1628], ["O", "2a", 0.136, 0.7843, 0.079], ["O", "2a", 0.1622, 0.2111, 0.5148], ["O", "2a", 0.1809, 0.7518, 0.6281], ["O", "2a", 0.2726, 0.5435, 0.2003], ["O", "2a", 0.2959, 0.8265, 0.8785], ["O", "2a", 0.3075, 0.0237, 0.692], ["O", "2a", 0.4518, 0.295, 0.2727], ["F", "2a", 0.3357, 0.4404, 0.9021], ["F", "2a", 0.3722, 0.9209, 0.3884]], "relaxed_in": "r²SCAN", "starting_structure": "a measured one from the Crystallography Open Database"}, "values": {"host_band_gap_eV": 7.24, "stable_charges": [1, -1], "transition_levels": [{"charges": "+1/-1", "above_valence_band_eV": 5.11, "below_conduction_band_eV": 2.13}]}, "ground_state": {"method": "r²SCAN", "program": "our DFT code", "energy_above_hull_meV_per_atom": 0, "magnetic_order": "none"}, "notes_on_the_results": {"notes": ["Charges from +1 to −1 were calculated, in a supercell of 88 atoms whose images lie 10.2 Å apart. There, at one mean-value k-point, away from Γ, VASP relaxed 14 defect structures with PBEsol, and then, with r²SCAN, the best at each charge that the defect held. A relaxation stops, often at its first step in the second functional, once it is predicted to gain under 4 meV more in the first or 8 meV in the second, and that gain is counted. One that runs out of steps may have up to 50 meV left. The size correction (after Kumagai and Oba) uses a static permittivity of 7.3 to 8.6 by axis. Of three sites it is on the one that is lowest at a charge of +1, by 0.40 and 0.62 eV in PBEsol. Its other charges were started only there, and on another site its levels may differ. Of the eleven sites that O has, only three were calculated.", "VASP then ran HSE06 on three of the defect's structures and on the perfect cell, with the atoms held. Those are the states that were stable in r²SCAN or might become so, and the hybrid hasn't tested any other charge. The valence-band top is the perfect cell's highest level, moved by r²SCAN's step from its k-point to the true top, and the gap of 7.2 eV is HSE06's by our DFT code.", "As the Fermi level rises through the gap, the defect's charge goes from +1 to −1. (+1/−1) lies 5.11 eV above the valence-band top and 2.13 eV below the conduction-band bottom. It takes more than one electron at once (negative U), and there the charge 0 lies 1.45 eV higher.", "Counting from the valence-band top, the study from r²SCAN's energies, in the same gap, has (+1/−1) at 5.02 eV.", "At a charge of +1, it has 1 B at 1.50 Å, where O had 2 B at 1.44 Å (of which 1 B is now 2.03 Å away). At a charge of −1, it has 3 Sr at 2.39 to 2.87 Å, 2 F at 2.54 to 2.59 Å, 2 O at 2.61 to 2.75 Å and 1 B at 2.87 Å, where O had 2 B at 1.44 Å, 2 O at 2.33 to 2.42 Å and 1 Sr at 2.62 Å (of which 1 B is now 3.74 Å away), and lies 2.6 Å off the site.", "At a charge of −1 it has moved so far that it is really an interstitial beside a vacancy. Only the nearest neighbours are listed, so longer bonds may be left out.", "HSE06 often makes so wide a gap too narrow, by a few tenths of an eV or, in the widest, by over 2 eV, so levels may lie further from one edge or both than is given, and one just inside the true gap may be missed."], "on_the_method": {"known_error": "This sort of defect wasn't checked systematically, but donors' levels deeper than 0.1 eV were 0.3 eV from measured ones on average, and anion vacancies' 0.5 eV."}}, "run_times": {"this_property": ["Our DFT code, r²SCAN single point (44 atoms, 24 k-points): 37 s on 4 vCPUs (Intel Xeon 6975P-C).", "Our DFT code, HSE06 single point (44 atoms, 12 k-points): 64 s on 16 vCPUs (AMD EPYC).", "Our DFT code, r²SCAN single point with band energies (44 atoms, 36 k-points, bands at 4 k-points): 10 s on 16 vCPUs (AMD EPYC).", "Our DFT code, r²SCAN DFPT Γ-point phonons, permittivity and Born charges with their ground state (44 atoms, 24 k-points, further k-points of its own for the field's response): 3.6 min on 16 vCPUs (AMD EPYC).", "pydefect, finite-size charge corrections, 15 runs: 2 to 3 s each on 4 vCPUs, summing to 34 s.", "Its runs, timed or not, include those on the perfect crystal, and the semilocal search for the defect's structures."]}}